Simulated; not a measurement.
{"formula": "BaSiO3", "space_group": "R-3m", "property": "point defect", "of": {"defect": "Cl on O's site", "site": ["O", "18h", 0.1413, 0.8587, 0.5583]}, "method": {"name": "HSE06 supercell at one k-point, with the atoms held where r²SCAN left them after a search in PBEsol, and corrected for its size", "program": "VASP 6.6.1, with our DFT code for the band gap and the permittivities, and pydefect 0.10.1 for the correction"}, "notes": ["Charges from +1 to −1 were calculated, in a supercell of 90 atoms whose images lie 10.8 Å apart. There, at one mean-value k-point, away from Γ, VASP relaxed twelve defect structures with PBEsol, and then, with r²SCAN, the best at each charge that the defect held. A relaxation stops, often at its first step in the second functional, once it is predicted to gain under 4 meV more in the first or 8 meV in the second, and that gain is counted. One that runs out of steps may have up to 50 meV left. The size correction (after Kumagai and Oba) uses a static permittivity of 17 to 27 by axis. Of two sites it is on the one that is lowest at a charge of +1, by 0.13 eV in PBEsol. Its other charges were started only there, and on another site its levels may differ.", "Only the nearest neighbours are listed, so longer bonds may be left out.", "The remaining notes are on the crystal's structure and ground state.", "A real form can lie above another if it is made at high pressure or temperature. DFT can also misrank two forms, as r²SCAN puts rutile above anatase, and hcp Co above bcc.", "The gap in r²SCAN is typically 20 to 30% too narrow, by our tests."], "caution": "Some of these results are doubtful; see the notes after them.", "structure": {"cell": {"a": 5.552, "c": 19.967}, "sites": [["Ba", "3a", 0, 0, 0], ["Ba", "6c", 0, 0, 0.2135], ["Si", "3b", 0, 0, 0.5], ["Si", "6c", 0, 0, 0.3806], ["O", "9e", 0.5, 0, 0], ["O", "18h", 0.1413, 0.8587, 0.5583]], "relaxed_in": "r²SCAN", "starting_structure": "a calculated one from the Materials Project"}, "values": {"host_band_gap_eV": 5.31, "stable_charges": null, "transition_levels": [{"charges": "+1/-1", "above_valence_band_eV": null, "below_conduction_band_eV": null}]}, "ground_state": {"method": "r²SCAN", "program": "our DFT code", "energy_above_hull_meV_per_atom": 256, "magnetic_order": "none"}, "notes_on_the_results": {"notes": ["VASP then ran HSE06 on three of the defect's structures and on the perfect cell, with the atoms held. Those are the states that were stable in r²SCAN or might become so, and the hybrid hasn't tested any other charge. The valence-band top is the perfect cell's highest level, moved by r²SCAN's step from its k-point to the true top, and the gap of 5.3 eV is HSE06's by our DFT code.", "The study in r²SCAN has these doubts. At a charge of −1, but for the move of the conduction-band bottom to HSE06's, electrons are bound hardly more deeply than in the perfect crystal, if at all, and may lie on the host. So that charge isn't counted. Whether a charge more negative than +1 is stable isn't known, since that turns on an energy that this method can't give. The hybrid ran only on its structures, so a level beside a charge of −1 isn't settled here either.", "As the Fermi level rises through the gap, the defect's charge seems to go from +1 to −1. (+1/−1) isn't settled, and came out 4.01 eV above the valence-band top and 1.30 eV below the conduction-band bottom. It takes more than one electron at once (negative U), and there the charge 0 lies 0.26 eV higher.", "Counting from the valence-band top, the study from r²SCAN's energies, in the same gap, has (+1/−1) at 4.16 eV. Not all of that study's levels are settled.", "At a charge of +1, it has 2 Si at 2.36 to 2.39 Å, 6 O at 2.69 to 2.82 Å and 4 Ba at 2.77 to 2.90 Å, where O had 2 Si at 1.79 to 1.83 Å, 4 O at 2.35 to 2.63 Å and 4 Ba at 2.80 to 2.84 Å, and lies 0.5 Å off the site. At a charge of −1, it has 2 Si at 2.29 to 2.59 Å, 2 O at 2.73 Å and 4 Ba at 2.76 to 2.90 Å, where O had 2 Si at 1.79 to 1.83 Å, 2 O at 2.35 Å and 4 Ba at 2.80 to 2.84 Å, and lies 0.4 Å off the site.", "HSE06 often makes so wide a gap too narrow, by a few tenths of an eV or, in the widest, by over 2 eV, so levels may lie further from one edge or both than is given, and one just inside the true gap may be missed.", "The remaining notes are on the crystal's structure and ground state.", "The crystal lies 256 meV per atom above another structure of this formula, one from the Materials Project in space group C2/c."], "on_the_method": {"known_error": "Twenty donors' levels were 0.13 eV from measured ones on average, but the eight deeper than 0.1 eV were 0.3 off and the worst 1.2."}}, "run_times": {"this_property": ["Our DFT code, r²SCAN single point (15 atoms, 4×4×4 k-mesh): 9 s on 4 vCPUs (AMD EPYC).", "Our DFT code, HSE06 single point with band energies (15 atoms, 36 k-points, bands at 1 k-point): 25 s on 16 vCPUs (AMD EPYC).", "Our DFT code, r²SCAN single point with band energies (15 atoms, 128 k-points, bands at 4 k-points): 8 s on 4 vCPUs (AMD EPYC).", "Our DFT code, r²SCAN DFPT Γ-point phonons, permittivity and Born charges with their ground state (15 atoms, 4×4×4 k-mesh, further k-points of its own for the field's response): 27 s on 16 vCPUs (AMD EPYC).", "pydefect, finite-size charge corrections, 13 runs: 2 to 4 s each on 4 vCPUs, summing to 36 s.", "Its runs, timed or not, include those on the perfect crystal, and the semilocal search for the defect's structures."]}}